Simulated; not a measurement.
{"formula": "BaCu2GeS4", "space_group": "P3_121", "property": "the gap, split-off energies, and Rashba and valley splittings of an insulator", "method": {"name": "a study of the band edges with spin–orbit coupling, starting from the crystal as relaxed in r²SCAN", "program": "dft", "settings": {"functional": "r2SCAN"}, "run_in": "r²SCAN with spin–orbit coupling", "as_run": ["The DFT code calculated the crystal again in r²SCAN with spin–orbit coupling, self-consistently and with no atom moved."], "in_general": "The DFT code finds the band edges self-consistently with spin–orbit coupling, on the ground state's structure. A Rashba or other linear coefficient is half the slope at which the spins' branches part, from where time reversal joins them. In r²SCAN, split-off energies lie typically 5% under the measurements in Carrier and Wei (arXiv:cond-mat/0403409). One giant Rashba splitting matches Sakano's photoemission (arXiv:1205.3005). The gaps are too narrow. The DFT code gives the levels and spins. Our own scripts take their differences and slopes, and take the crystal field out of a split-off energy by Hopfield's model."}, "notes": ["The DFT code calculated the crystal again in r²SCAN with spin–orbit coupling, self-consistently and with no atom moved."], "structure": {"cell": {"a": 6.229, "c": 15.446}, "sites": [["Ba", "3a", 0.4318, 0, "1/3"], ["Cu", "6c", 0.0684, 0.4218, 0.4221], ["Ge", "3b", 0.2886, 0, "5/6"], ["S", "6c", 0.0461, 0.5306, 0.0528], ["S", "6c", 0.0944, 0.7632, 0.498]], "relaxed_in": "r²SCAN", "starting_structure": "a measured one from the Crystallography Open Database"}, "values": {"band_gap_with_spin–orbit_coupling_in_r²SCAN_in_eV": 1.43, "split-off_energy_of_the_valence_edge_in_r²SCAN_in_eV": null, "spin_splitting_at_the_valence_edge_in_r²SCAN_in_meV": 32, "linear_coefficient_of_the_valence_edge's_spin_splitting_in_r²SCAN_in_eV_Å": 0.3, "share_of_Rashba's_pattern_in_the_valence_edge's_spins_in_r²SCAN_in_%": 0, "share_of_the_valence_edge's_spins_on_one_axis_in_r²SCAN_in_%": 100, "overall_share_of_the_valence_edge's_spins_on_one_axis_in_r²SCAN_in_%": 100, "split-off_energy_of_the_conduction_edge_in_r²SCAN_in_eV": null, "spin_splitting_at_the_conduction_edge_in_r²SCAN_in_meV": 0, "linear_coefficient_of_the_conduction_edge's_spin_splitting_in_r²SCAN_in_eV_Å": 0.01, "share_of_Rashba's_pattern_in_the_conduction_edge's_spins_in_r²SCAN_in_%": 0, "share_of_the_conduction_edge's_spins_on_one_axis_in_r²SCAN_in_%": null, "overall_share_of_the_conduction_edge's_spins_on_one_axis_in_r²SCAN_in_%": null, "valley_splitting_of_the_valence_edge_in_r²SCAN_in_meV": 0}, "notes_on_the_results": {"notes": ["Band gap with the coupling: 1.43 eV, indirect, from a point near k = (0, 0, 0.17) to Γ, against 1.46 eV without it. At the conduction edge's k-point the direct gap is only 7.8 meV wider. Here k is in the reciprocal axes of the conventional cell.", "Without the coupling, neither edge is a threefold level that lies clear of the other bands, so no split-off energy is given.", "Spins at the valence edge: the band's two branches lie 32 meV apart. The edge lies 0.068 Å⁻¹ from Γ, where time reversal makes them meet, and 7.8 meV higher than the band there. Near Γ they part by 2αk, with a linear coefficient α of 0.30 eV Å along [0 0 1] and next to nothing across it. The spins keep mostly to one axis, along [0 0 1]. Their component along it makes up 100% of their squared length, with each direction of k weighted by its splitting squared. Rashba's pattern makes up 0% of the spins' squared length, with the same weights.", "Spins at the conduction edge: the band's two branches lie within 1 meV of each other. Near Γ they have no splitting that is linear in k, or one with a coefficient under 0.05 eV Å. The fit gives about 0.011, which is too small for this tool to resolve."], "on_the_method": {"caveats": ["It was published in P3₁, but has P3₁21 within 0.1 Å."]}}, "run_times": {"this_calculation": ["r²SCAN+SOC single point with band energies (24 atoms, 36 k-points, with a search for the band edges over many further k-points): 1.9 min on 16 vCPUs (AMD EPYC)."]}}